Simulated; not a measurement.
{"formula": "Zn2GeSe4", "space_group": "I-42m", "property": "spin–orbit splittings at the band edges", "method": {"name": "r²SCAN with spin–orbit coupling", "program": "dft", "known_error": "In our tests on 11 semiconductors with no atom heavier than tellurium, r²SCAN's split-off energies were typically 5% under the measured ones (in Carrier and Wei, arXiv:cond-mat/0403409), while its gaps are usually too narrow, and its spin splittings have had only one test against measurement (Sakano et al., arXiv:1205.3005)."}, "notes": ["The bands, and so the gap, were made self-consistent with spin–orbit coupling, with no atom moved.", "Coordinates of k are in the reciprocal axes of the conventional cell.", "The remaining notes are on the crystal's structure and ground state.", "The gap in r²SCAN is typically 20 to 30% too narrow, by our tests."], "values": {"r²SCAN_gap_without_the_coupling_eV": 2.0, "r²SCAN_gap_with_the_coupling_eV": 1.89, "valence_top_at": "near k = (0.02, 0, 0)", "conduction_bottom_at": "Γ", "valence_split_off_energy_eV": 0.38, "valence_spin_splitting_meV": 11, "valence_spin_splitting_coefficient_α_eV_Å": 0.22, "conduction_spin_splitting_meV": 0, "conduction_spin_splitting_coefficient_α_eV_Å": "under 0.05"}, "structure": {"cell": {"a": 5.699, "c": 10.571}, "sites": [["Zn", "4d", 0, 0.5, 0.25], ["Ge", "2a", 0, 0, 0], ["Se", "8i", 0.2484, 0.2484, 0.3833]], "relaxed_in": "r²SCAN", "starting_structure": "a calculated one from the Materials Project"}, "ground_state": {"method": "r²SCAN", "program": "dft", "energy_above_hull_meV_per_atom": 10, "magnetic_order": "none"}, "notes_on_the_results": {"notes": ["Without the coupling, the valence edge at Γ has three levels within 70 meV. With it, the second pair of levels there lies 47 meV lower than the first, and the third 409 meV lower. That fits one threefold level which the crystal field has split, with a split-off energy of 381 meV, though the levels' orbitals weren't examined.", "Without the coupling, the conduction edge isn't a threefold level that lies clear of the other bands, so it gets no split-off energy.", "Spins at the valence edge: the band's two branches lie 11 meV apart. The edge lies 0.023 Å⁻¹ from Γ, where time reversal makes them meet, and 2.1 meV higher than the band there. Near Γ they part by 2αk, with a linear coefficient α of 0.22 eV Å across [0 0 1] and next to nothing along it. The spins turn the opposite way to k as k goes round the point, in Dresselhaus's pattern. Their component along any one axis makes up at most 50% of their squared length, with each direction of k weighted by its splitting squared. Rashba's pattern makes up 0% of the spins' squared length, with the same weights.", "Spins at the conduction edge: the band's two branches lie within 1 meV of each other. Near Γ they have no splitting that is linear in k, or one with a coefficient under 0.05 eV Å. The fit gives about 0.045, which is too small to be resolved here."]}, "run_times": {"this_property": ["r²SCAN+SOC single point with band energies (7 atoms, 75 k-points, with a search for the band edges over many further k-points): 26 s on 16 vCPUs (AMD EPYC)."]}}